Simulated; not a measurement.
{"reaction": "Rh(acac)(chd) → Rh(chd) + acac", "what": "Loss of acac from (acetylacetonato)(1,3-cyclohexadiene)rhodium as a radical, in the gas", "ligands": {"acac": "acetylacetonato", "chd": "1,3-cyclohexadiene"}, "about": "Each species is calculated as one uncharged molecule in vacuum, in its lowest form found, whatever its form in a real solid, liquid or vapour. Molecules are chosen to fill series, and some have never been made.", "series": ["Loss of acac from M(acac)(chd) as a radical, in the gas", "Loss of X from Rh(chd)X as a radical, in the gas", "Loss of acac from Rh(acac)Z (Z neutral) as a radical, in the gas"], "method": {"program": "The DFT code, in Gaussian basis sets, with all electrons and scalar relativity (X2C).", "structures": "Shapes, conformers and spins were searched with the learned potential OrbMol-v2. The lowest few of each spin were then relaxed in PBE0-D3(BJ), which also gave the harmonic vibrations. That used x2c-TZVPPall on C and H, and the energies' basis on other atoms.", "energies": "Single points on those structures, each with a search for lower electronic states, in x2c-TZVPPall (quadruple zeta from K on) with added diffuse functions, and with no counterpoise correction. Open shells are unrestricted, and so is a singlet where that lowers it. Each species has the spin that is lowest in ωB97M-V, which is the main method. ωB97M(2) is a double hybrid. Its second-order term can fail badly for a partly filled d shell, above all in the first row.", "CCSD(T)": "On restricted Hartree–Fock orbitals, in x2c-TZVPPall, plus MP2's change on going to x2c-QZVPPall with added diffuse functions. Hf to Hg instead have cc-pwCVTZ-PP and cc-pwCVQZ-PP, with core potentials. The valence is correlated, with any shells just under it, and the rest is frozen. It isn't extrapolated to a complete basis.", "thermal_terms": "An ideal gas at 1 bar, of rigid rotors with PBE0-D3(BJ)'s unscaled harmonic vibrations. The entropy of modes under about 100 cm⁻¹ is damped by Grimme's formula. Only one conformer counts, so entropies and free energies of floppy molecules are rough. All the methods share these terms, and the spin–orbit shift.", "charges_and_bond_orders": "Intrinsic charges and spin populations come from the DFT code's own form of intrinsic atomic orbitals, and bond orders are Wiberg–Mayer indices in similar orbitals.", "spin_orbit_coupling": "Its shift is that of self-consistent two-component PBE0, in a triple-zeta basis with spin–orbit core potentials on heavy atoms. A light degenerate radical has its first-order lowering instead, and a free F, Cl or Br atom has its hydride's shift plus that lowering (an atom's from the DFT code's built-in PBE atom)."}, "check_against_measurements": "This reaction counts as unchecked, as the check had too few cases like it. On 30 measured transition metals' bond enthalpies (nearly all to F, Cl or methyl, and none of them to Zr or Hf), ωB97M-V is off by a mean of 18 kJ/mol (4.8%), and passes the marks that were set beforehand.", "check_of_the_search": "Of 139 random reactions that were searched again, with 2.5 times the effort and other random starts, 0 of 263 species and 2 of 32 saddles came out over 4 kJ/mol lower. The largest fall in a barrier was 41 kJ/mol (13%). The reaction enthalpies moved by a mean of 0.1 kJ/mol (0.04%). That leaves out 1 whose repeat hadn't ended.", "doubts": ["Some of these results are doubtful; see the notes after them."], "products_less_reactants": {"enthalpy_at_298_K_kJ_per_mol": {"ωB97M-V": 429.6, "PBE0-D3(BJ)": 433.5, "r²SCAN-D4": 456.2, "ωB97M(2)": 467.4, "CCSD(T)": 459.1}, "agreement": "The 5 values agree on its sign. They span 38 kJ/mol, or 9% of ωB97M-V's.", "its_parts_kJ_per_mol": {"ωB97M-V electronic energy": 444.4, "spin–orbit shift": -0.4, "PBE0-D3(BJ) zero-point energy": -17.3, "heating to 298 K": 3.0}, "PBE0-D3(BJ)_entropy_at_298_K_J_per_mol_K": 226, "ωB97M-V_Gibbs_energy_at_1_bar_kJ_per_mol": {"298 K": 362, "500 K": 315, "700 K": 268}, "D3(BJ)_dispersion's_part_of_PBE0's_value_kJ_per_mol": 15.5}, "the_broken_bond_in_PBE0-D3(BJ)": {"ligand": "acac", "binds": "by 2 of its 2 possible donor atoms", "distances_Å": {"Rh–O": [2.037, 2.038]}, "sum_of_those_bonds'_orders": 0.69, "ligand's_intrinsic_charge_e": -0.53, "ligand's_Bader_charge_e": -0.64, "electronic_energy_to_part_the_unrelaxed_fragments_kJ_per_mol": 518, "their_relaxation_afterwards_kJ_per_mol": {"the rest": -10, "the ligand": -59}}, "ceilings_on_the_rate": {"method": "A rough ceiling, as no path was searched: the equilibrium constant, times the rate at which the two products would rejoin if every collision of hard spheres 5 Å across did so, and at most kT/h. A barrier to rejoining, a change of spin or the need to line up makes the real rate lower, perhaps by powers of ten. It's the forward rate alone, in the high-pressure limit, so a small molecule at a reactor's pressure can be far slower, and a surface far faster. The rates aren't checked against measurements, and an error of 10 kJ/mol changes one 8-fold at 300 °C. The methods share their entropies, whose error can be tenfold too, and isn't in the spread.", "200 °C": {"log10_of_the_rate_per_s": {"ωB97M-V": -25.8, "PBE0-D3(BJ)": -26.2, "r²SCAN-D4": -28.7, "ωB97M(2)": -30.0, "CCSD(T)": -29.1}, "spread_across_methods_in_powers_of_ten": 4.2, "in_ωB97M-V": {"set_by": "the products' parting", "ΔH_kJ_per_mol": 429, "log10_of_the_prefactor_of_exp(−ΔH/RT)_per_s": 21.6}}, "300 °C": {"log10_of_the_rate_per_s": {"ωB97M-V": -17.5, "PBE0-D3(BJ)": -17.9, "r²SCAN-D4": -19.9, "ωB97M(2)": -21.0, "CCSD(T)": -20.2}, "spread_across_methods_in_powers_of_ten": 3.4, "in_ωB97M-V": {"set_by": "the products' parting", "ΔH_kJ_per_mol": 428, "log10_of_the_prefactor_of_exp(−ΔH/RT)_per_s": 21.5}}, "400 °C": {"log10_of_the_rate_per_s": {"ωB97M-V": -11.7, "PBE0-D3(BJ)": -12.0, "r²SCAN-D4": -13.8, "ωB97M(2)": -14.6, "CCSD(T)": -14.0}, "spread_across_methods_in_powers_of_ten": 2.9, "in_ωB97M-V": {"set_by": "the products' parting", "ΔH_kJ_per_mol": 427, "log10_of_the_prefactor_of_exp(−ΔH/RT)_per_s": 21.4}}}, "species": [{"species": "Rh(acac)(chd)", "name": "(acetylacetonato)(1,3-cyclohexadiene)rhodium", "formula": "C11H15O2Rh", "spin": "singlet", "spins_tried": ["singlet", "triplet"], "starts_relaxed": {"by the learned potential": 54, "by DFT, until clearly higher": 4}, "in_PBE0-D3(BJ)": {"bonds_to_the_centre": [{"ligand": "acac", "count": 1, "binds": "by 2 of its 2 possible donor atoms", "distances_Å": {"Rh–O": [2.037, 2.038]}, "sum_of_those_bonds'_orders": 0.69, "ligand's_intrinsic_charge_e": -0.53}, {"ligand": "chd", "count": 1, "binds": "by 4 of its 4 possible donor atoms", "distances_Å": {"Rh–C": [2.062, 2.062, 2.112, 2.113]}, "sum_of_those_bonds'_orders": 1.99, "ligand's_intrinsic_charge_e": -0.12}], "angles_degrees": {"O–Rh–O": [90], "O–Rh–chd": [135]}, "centre's_charge_e": {"intrinsic": 0.65, "Bader": 0.69}, "dipole_moment_D": 0.38, "highest_filled_level_eV": -5.9, "orbital_gap_eV": 4.97, "zero_point_energy_kJ_per_mol": 626.4, "entropy_at_298_K_J_per_mol_K": 499, "strongest_harmonic_infrared_bands_[cm⁻¹,km/mol]": [[1449, 142], [1471, 83], [1576, 370], [1641, 542], [3034, 86]], "atoms_Å": "Rh 0.000 0.000 0.000; C 3.188 -2.672 -1.163; C 1.825 -2.228 -0.715; O 1.682 -0.975 -0.607; C 0.845 -3.192 -0.469; C -0.476 -2.928 -0.097; C -1.428 -4.075 0.075; O -0.978 -1.785 0.109; H 3.272 -3.755 -1.232; H 3.935 -2.294 -0.463; H 3.406 -2.229 -2.136; H 1.121 -4.227 -0.610; H -2.266 -3.952 -0.614; H -1.839 -4.051 1.087; H -0.956 -5.040 -0.100; C -1.759 1.983 -1.227; C -0.337 2.416 -1.607; C 0.673 1.906 -0.613; C 0.413 1.869 0.768; C -0.920 1.463 1.125; C -1.762 1.165 0.039; H -2.415 2.852 -1.097; H -2.201 1.387 -2.028; H -0.076 2.036 -2.596; H -0.263 3.508 -1.671; H 1.714 1.970 -0.914; H 1.187 1.958 1.519; H -1.178 1.238 2.152; H -2.681 0.632 0.261"}}, {"species": "Rh(chd)", "name": "(1,3-cyclohexadiene)rhodium", "formula": "C6H8Rh", "spin": "doublet", "⟨S²⟩_in_ωB97M-V": 0.755, "spins_tried": ["doublet", "quartet"], "starts_relaxed": {"by the learned potential": 46, "by DFT, until clearly higher": 4}, "in_PBE0-D3(BJ)": {"bonds_to_the_centre": [{"ligand": "chd", "count": 1, "binds": "by 4 of its 4 possible donor atoms", "distances_Å": {"Rh–C": [2.072, 2.079, 2.203, 2.205]}, "sum_of_those_bonds'_orders": 1.9, "ligand's_intrinsic_charge_e": -0.29}], "centre's_charge_e": {"intrinsic": 0.29, "Bader": 0.18}, "centre's_intrinsic_spin_population": 0.74, "dipole_moment_D": 0.77, "highest_filled_level_eV": -4.25, "orbital_gap_eV": 2.66, "zero_point_energy_kJ_per_mol": 323.4, "entropy_at_298_K_J_per_mol_K": 352, "strongest_harmonic_infrared_bands_[cm⁻¹,km/mol]": [[531, 41], [774, 55], [3003, 23], [3021, 85], [3080, 32]], "atoms_Å": "Rh 0.000 0.000 0.000; C 2.684 0.021 -1.193; C 1.985 1.259 -1.789; C 0.889 1.800 -0.906; C 0.988 1.754 0.490; C 1.677 0.617 1.064; C 2.171 -0.345 0.176; H 3.765 0.197 -1.134; H 2.563 -0.839 -1.857; H 2.721 2.053 -1.966; H 1.568 1.022 -2.771; H 0.268 2.577 -1.341; H 0.483 2.468 1.130; H 1.688 0.470 2.138; H 2.562 -1.265 0.599"}}, {"species": "acac", "name": "the neutral radical of the acetylacetonato ligand", "formula": "C5H7O2", "smiles": "CC(=O)C=C(C)[O]", "spin": "doublet", "⟨S²⟩_in_ωB97M-V": 0.77}], "notes_on_the_results": {"doubts": ["ωB97M-V's reaction energy is 30 kJ/mol below CCSD(T)'s 474 (both electronic), so the main value is unsure.", "In PBE0-D3(BJ), Rh(chd) keeps 1 stray imaginary mode, of up to 51i cm⁻¹, which pushing the atoms that way didn't remove."]}, "run_times": ["search over shapes, conformers and spins, with the learned potential OrbMol-v2, 3 runs (14 to 29 atoms): 49 to 350 s each on 4 vCPUs (AMD EPYC).", "PBE0-D3(BJ) relaxations and vibrations, in the DFT code (29 atoms): 763 s on 16 vCPUs (AMD EPYC).", "single points in four functionals, with PBE0's charges and bond orders, in the DFT code (29 atoms): 476 s on 16 vCPUs (AMD EPYC).", "PBE0-D3(BJ) relaxations and vibrations, in the DFT code (15 atoms): 590 s on 8 vCPUs (AMD EPYC).", "single points in four functionals, with PBE0's charges and bond orders, in the DFT code (15 atoms): 250 s on 8 vCPUs (AMD EPYC).", "PBE0-D3(BJ) relaxations and vibrations, in the DFT code (14 atoms): 62 s on 4 vCPUs (AMD EPYC).", "single points in four functionals, with PBE0's charges and bond orders, in the DFT code (14 atoms): 60 s on 4 vCPUs (AMD EPYC).", "PBE0 single points without and with spin–orbit coupling, in the DFT code (29 atoms): 51 s on 8 vCPUs (AMD EPYC).", "CCSD(T) in a triple-zeta basis, and MP2 in a quadruple-zeta one, in the DFT code (29 atoms): 97 s on one H200.", "PBE0 single points without and with spin–orbit coupling, in the DFT code, 2 runs (14 to 15 atoms): 97 s each on 4 vCPUs (AMD EPYC).", "CCSD(T) in a triple-zeta basis, and MP2 in a quadruple-zeta one, in the DFT code, in which at least one calculation stopped for want of memory (15 atoms): 327 s on 16 vCPUs (AMD EPYC).", "CCSD(T) in a triple-zeta basis, and MP2 in a quadruple-zeta one, in the DFT code (15 atoms): 685 s on 32 vCPUs (AMD EPYC).", "CCSD(T) in a triple-zeta basis, and MP2 in a quadruple-zeta one, in the DFT code (14 atoms): 330 s on 16 vCPUs (AMD EPYC).", "PBE0-D3(BJ) single points of the two unrelaxed fragments, in the DFT code (15 atoms): 17 s on 8 vCPUs (AMD EPYC)."]}